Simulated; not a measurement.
{"formula": "Ba3In2Al2", "space_group": "C2/m", "property": "optical response and colour of a metal", "method": {"name": "r²SCAN", "program": "dft", "known_error": "In our tests on 21 metals, its reflectance near 633 nm missed the measured one by 4 percentage points in the median, but by 19 to 28 in copper, TiN and AuAl₂, and in an earlier test by 38 in VN."}, "notes": ["The spectrum is that of independent particles, without local fields or spin–orbit coupling. The free electrons' damping isn't calculated, but taken as 0.1 eV. The transitions between bands are smeared by 0.1 eV, and their lifetimes, which would smooth peaks and dips, are left out.", "A reflectance is a flat surface's at normal incidence, and the colour is that of its mirror reflection in daylight. They and ε are means over polarisations. The film is free-standing and has that mean ε, and the sunlight is AM1.5G. The sphere is far smaller than the wavelength, and a value for a range is a mean over photon energy. The dip is the lowest clear local minimum from 390 to 750 nm, and its place is only rough.", "The lowest plasmon is taken as the first energy at which ε₁ rises through zero with an ε₂ under 2, or under 5 if that zero is sharp. The strongest peak of energy loss can lie far higher. Over 8 eV ε₁ often grazes zero, so the plasmon can be many eV wide, and another zero could have counted. Its energy hasn't been tested against measurement."], "structure": {"cell": {"a": 13.241, "b": 4.582, "c": 9.444, "beta": 116.29}, "sites": [["Ba", "2a", 0, 0, 0], ["Ba", "4i", 0.1945, 0, 0.6432], ["In", "4i", 0.4882, 0, 0.6674], ["Al", "4i", 0.2989, 0, 0.0635]], "relaxed_in": "r²SCAN", "starting_structure": "a calculated one from the Alexandria database"}, "values": {"unscreened_plasma_energy_of_free_electrons_eV": 2.34, "least_unscreened_plasma_energy_over_polarisations_eV": 1.12, "polarisation_of_plasmon_and_onset": "in the direction in which the crystal conducts best", "lowest_plasmon_eV": 9.47, "interband_onset_eV": null, "reflectance_percent": {"450 nm": 47, "550 nm": 42, "633 nm": 46, "650 nm": 47}, "permittivity_at_633_nm": {"ε1": 0.22, "ε2": 12}, "dip_in_reflectance": {"wavelength_nm": 550, "reflectance_percent": 42}, "interband_ε2": {"0.5 eV": 29, "0.75 eV": 25, "1 eV": 21, "1.25 eV": 19, "1.5 eV": 18, "2 eV": 12, "3 eV": 8.8, "5 eV": 4.7}, "colour_CIELAB": {"L*": 72, "a*": 2, "b*": -3, "C*": 4}, "sunlight_absorbed_by_an_opaque_piece_percent": 51, "daylight_through_a_10_nm_film_percent": 35, "width_of_hyperbolic_range_eV": 0.0, "absorption_of_a_small_sphere_in_water_um2_per_um3": {"400 to 700 nm": 21, "700 to 1350 nm": 6.9}, "mean_interband_ε2_from_800_to_2500_nm": 22}, "ground_state": {"method": "r²SCAN", "program": "dft", "energy_above_hull_meV_per_atom": 43, "magnetic_order": "none"}, "notes_on_the_results": {"notes": ["The free electrons' plasma energy is 2.34 eV (3.5 along b, 1.8 nearly perpendicular to the ab plane and 1.1 at 6° from a). The plasmon is given for light polarised in the direction in which the crystal conducts best. That polarisation's ε₁ first rises through zero at 1.86 eV, but with an ε₂ of 12 that is too damped to count as a plasmon. The lowest zero that is sharp, or has little loss, is the plasmon at 9.47 eV.", "For light polarised in the direction in which the crystal conducts best, the ε₂ of the transitions between bands is already over 1 at 0.3 eV, the lowest energy that is looked at, so no onset is given. A clear window, in which it stays under 1 just above the plasmon, is looked for only where the plasmon lies under 5 eV.", "At 633 nm, by axis, ε is −2.9 + 12i nearly perpendicular to the bc plane, −0.09 + 11i along b and 3.6 + 13i at 10° from c. Depending on the polarisation, the reflectance runs from 43 to 50%, a contrast of 8 points by the unrounded values.", "The absorption of a small sphere of it in water has no strong, clear peak between 0.5 and 5 eV, but rises to 107 μm² per μm³ by 5 eV. The sphere's plasmon needs ε₁ near −3.5 and a small ε₂.", "From 0.3 eV, the lowest energy that is looked at, to 2.17 eV, ε₁ is negative for one polarisation and positive for another, and that is the widest of several such stretches. But to count as hyperbolic it has to be larger in size than ε₂ in both, and no such range is 0.05 eV wide. Within that stretch it comes nearest at 0.51 eV, where ε is −24 + 26i along b and 24 + 26i at 4° from a."]}, "run_times": {"this_property": ["r²SCAN single point with independent-particle optics (7 atoms, 240 k-points, 116 bands, k·p interpolation between the k-points): 1.8 min on 4 vCPUs (AMD EPYC)."]}}